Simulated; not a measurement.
{"formula": "Mg3AuZn8", "space_group": "R3m", "property": "optical response and colour of a metal", "method": {"name": "r²SCAN", "program": "dft", "known_error": "In our tests on 21 metals, its reflectance near 633 nm missed the measured one by 4 percentage points in the median, but by 19 to 28 in copper, TiN and AuAl₂, and in an earlier test by 38 in VN."}, "notes": ["The spectrum is that of independent particles, without local fields or spin–orbit coupling. The free electrons' damping isn't calculated, but taken as 0.1 eV. The transitions between bands are smeared by 0.1 eV, and their lifetimes, which would smooth peaks and dips, are left out.", "A reflectance is a flat surface's at normal incidence, and the colour is that of its mirror reflection in daylight. They and ε are means over polarisations. The film is free-standing and has that mean ε, and the sunlight is AM1.5G. The sphere is far smaller than the wavelength, and a value for a range is a mean over photon energy.", "The lowest plasmon is taken as the first energy at which ε₁ rises through zero with an ε₂ under 2, or under 5 if that zero is sharp. The strongest peak of energy loss can lie far higher. Over 8 eV ε₁ often grazes zero, so the plasmon can be many eV wide, and another zero could have counted. Its energy hasn't been tested against measurement."], "structure": {"cell": {"a": 5.095, "c": 24.987}, "sites": [["Mg", "3a", 0, 0, 0], ["Mg", "3a", 0, 0, 0.126], ["Mg", "3a", 0, 0, 0.5052], ["Au", "3a", 0, 0, 0.6277], ["Zn", "3a", 0, 0, 0.3146], ["Zn", "3a", 0, 0, 0.8145], ["Zn", "9b", 0.1666, 0.8334, 0.3975], ["Zn", "9b", 0.1667, 0.8333, 0.8981]], "relaxed_in": "r²SCAN", "starting_structure": "a calculated one from the Alexandria database"}, "values": {"unscreened_plasma_energy_of_free_electrons_eV": 5.49, "least_unscreened_plasma_energy_over_polarisations_eV": 5.43, "polarisation_of_plasmon_and_onset": "none, as they are those of the mean ε", "lowest_plasmon_eV": 12.16, "interband_onset_eV": null, "reflectance_percent": {"450 nm": 78, "550 nm": 77, "633 nm": 76, "650 nm": 75}, "permittivity_at_633_nm": {"ε1": -25, "ε2": 42}, "interband_ε2": {"0.5 eV": 101, "0.75 eV": 63, "1 eV": 73, "1.25 eV": 50, "1.5 eV": 53, "2 eV": 39, "3 eV": 12, "5 eV": 2.6}, "plasmonic_quality_−ε1/ε2_at_633_nm": 0.61, "colour_CIELAB": {"L*": 90, "a*": 0, "b*": -1, "C*": 1}, "sunlight_absorbed_by_an_opaque_piece_percent": 25, "daylight_through_a_10_nm_film_percent": 10, "width_of_hyperbolic_range_eV": 0.0, "absorption_of_a_small_sphere_in_water_um2_per_um3": {"400 to 700 nm": 7.0, "700 to 1350 nm": 2.5}, "mean_interband_ε2_from_800_to_2500_nm": 63}, "ground_state": {"method": "r²SCAN", "program": "dft", "energy_above_hull_meV_per_atom": 33, "magnetic_order": "none"}, "notes_on_the_results": {"notes": ["The free electrons' plasma energy is 5.49 eV (5.4 across c and 5.6 along c). With the transitions between bands, the lowest plasmon lies at 12.16 eV, where the mean ε₁ rises through zero and ε₂, with the free electrons' part, is 0.80.", "The mean ε₂ of the transitions between bands is already over 1 at 0.3 eV, the lowest energy that is looked at, so no onset is given. A clear window, in which it stays under 1 just above the plasmon, is looked for only where the plasmon lies under 5 eV.", "The absorption of a small sphere of it in water has no strong, clear peak between 0.5 and 5 eV, but rises to 118 μm² per μm³ by 5 eV. The sphere's plasmon needs ε₁ near −3.5 and a small ε₂."]}, "run_times": {"this_property": ["r²SCAN single point with independent-particle optics (12 atoms, 392 k-points, 131 bands, k·p interpolation between the k-points): 1.8 min on 4 vCPUs (AMD EPYC)."]}}